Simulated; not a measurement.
{"formula": "Y2Ti3O9", "space_group": "Pnma", "property": "electric field gradients and quadrupole couplings", "method": {"name": "r²SCAN", "program": "dft", "known_error": "In our tests on 74 crystals, 83 quadrupole couplings of various elements lay typically 10% from the measured ones, and within 25% four times in five, though small ones can be far off."}, "notes": ["The gradients are for atoms at rest. Vzz is the tensor's principal value of largest size. A coupling is the size of eQVzz/h, for the isotope's tabulated quadrupole moment Q (Stone, IAEA, INDC(NDS)-0833, 2021). A site's number counts its element's sites in the structure's order.", "The remaining notes are on the crystal's structure and ground state.", "The gap in r²SCAN is typically 20 to 30% too narrow, by our tests."], "caution": "Some of these results are doubtful; see the notes after them.", "values": {"sites": {"Y1": {"Vzz_1e21_V_per_m2": 3.67, "asymmetry": 0.07}, "Y2": {"Vzz_1e21_V_per_m2": -5.16, "asymmetry": 0.45}, "Ti1": {"Vzz_1e21_V_per_m2": 2.32, "asymmetry": 0.07, "Vzz_axis": "at 66° to its shortest bond (to O)", "isotope": "49Ti", "quadrupole_coupling_size_MHz": 13.8, "highest_NQR_line_MHz": 2.96}, "Ti2": {"Vzz_1e21_V_per_m2": -1.83, "asymmetry": 0.53, "Vzz_axis": "at 62° to its shortest bond (to O)", "isotope": "49Ti", "quadrupole_coupling_size_MHz": 10.9, "highest_NQR_line_MHz": 2.28}, "O1": {"Vzz_1e21_V_per_m2": 2.29, "asymmetry": 0.51, "isotope": "17O", "quadrupole_coupling_size_MHz": 1.42, "highest_NQR_line_MHz": 0.406}, "O2": {"Vzz_1e21_V_per_m2": -2.49, "asymmetry": 0.21, "isotope": "17O", "quadrupole_coupling_size_MHz": 1.54, "highest_NQR_line_MHz": 0.458}, "O3": {"Vzz_1e21_V_per_m2": 1.78, "asymmetry": 0.85, "isotope": "17O", "quadrupole_coupling_size_MHz": 1.1, "highest_NQR_line_MHz": 0.299}, "O4": {"Vzz_1e21_V_per_m2": 2.08, "asymmetry": 0.13, "isotope": "17O", "quadrupole_coupling_size_MHz": 1.29, "highest_NQR_line_MHz": 0.385}, "O5": {"Vzz_1e21_V_per_m2": 2.51, "asymmetry": 0.53, "isotope": "17O", "quadrupole_coupling_size_MHz": 1.56, "highest_NQR_line_MHz": 0.445}, "O6": {"Vzz_1e21_V_per_m2": -3.3, "asymmetry": 0.17, "isotope": "17O", "quadrupole_coupling_size_MHz": 2.04, "highest_NQR_line_MHz": 0.608}}}, "structure": {"cell": {"a": 16.378, "b": 7.613, "c": 5.265}, "sites": [["Y", "4c", 0.0167, 0.25, 0.4902], ["Y", "4c", 0.1864, 0.25, 0.0166], ["Ti", "4a", 0, 0, 0], ["Ti", "8d", 0.1662, 0.5074, 0.5046], ["O", "4c", 0.1546, 0.25, 0.6036], ["O", "4c", 0.33, 0.25, 0.9377], ["O", "4c", 0.492, 0.25, 0.587], ["O", "8d", 0.062, 0.5307, 0.6861], ["O", "8d", 0.0958, 0.0664, 0.2081], ["O", "8d", 0.242, 0.534, 0.7724]], "relaxed_in": "r²SCAN", "starting_structure": "a calculated one from the Materials Project"}, "ground_state": {"method": "r²SCAN", "program": "dft", "energy_above_hull_meV_per_atom": 52, "magnetic_order": "none"}, "notes_on_the_results": {"notes": ["Where the asymmetry is near 1, Vzz's sign and axis say little."]}, "run_times": {"this_property": ["r²SCAN single point with electric field gradients (56 atoms, 64 k-points): 24 s on 16 vCPUs (AMD EPYC)."]}}